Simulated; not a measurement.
{"formula": "SrSi7N10", "space_group": "Pc", "property": "large polarons", "method": {"name": "r²SCAN, by Fröhlich's model and Feynman's solution of it, from the band masses, the Born charges and the vibrations at Γ", "program": "dft", "known_error": "In our tests on six simple semiconductors and halides, the electrons' coupling lay within 20% of the value that follows from measurements in five (listed by Devreese, arXiv:cond-mat/0004497) and was half of it in CuCl (whose measured phonon we took from memory), and holes, edges of d or f bands and compounds of Pb, Bi or Po weren't tested."}, "notes": ["Masses are in electron masses, at the polar phonons' energy from each band edge, and α is the Fröhlich coupling. The model leaves out short-range forces, which can trap a carrier whatever its α.", "Here k is in the reciprocal vectors of the cell that is given.", "The remaining notes are on the crystal's structure and ground state.", "The gap in r²SCAN is typically 20 to 30% too narrow, by our tests."], "caution": "Some of these results are doubtful; see the notes after them.", "values": {"electron_frohlich_coupling": 2.63, "electron_polaron_binding_meV": 121, "electron_polaron_mass_m_e": 0.79, "hole_frohlich_coupling": 6.43, "hole_polaron_binding_meV": null, "hole_polaron_mass_m_e": null, "mean_longitudinal_polar_phonon_meV": 44}, "structure": {"cell": {"a": 6.835, "b": 6.729, "c": 9.61, "beta": 106.11}, "sites": [["Sr", "2a", 0.005, 0.0507, 0.0054], ["Si", "2a", 0.1015, 0.3761, 0.3556], ["Si", "2a", 0.2852, 0.3654, 0.6721], ["Si", "2a", 0.4121, 0.0258, 0.3372], ["Si", "2a", 0.467, 0.3708, 0.9773], ["Si", "2a", 0.5972, 0.0267, 0.649], ["Si", "2a", 0.6548, 0.3805, 0.2811], ["Si", "2a", 0.8419, 0.395, 0.5913], ["N", "2a", 0.0635, 0.3821, 0.532], ["N", "2a", 0.2037, 0.156, 0.3335], ["N", "2a", 0.2471, 0.416, 0.8405], ["N", "2a", 0.3827, 0.1317, 0.6879], ["N", "2a", 0.4524, 0.4619, 0.1411], ["N", "2a", 0.5043, 0.1175, 0.9931], ["N", "2a", 0.6319, 0.1298, 0.3006], ["N", "2a", 0.6644, 0.4986, 0.4406], ["N", "2a", 0.7952, 0.1659, 0.6437], ["N", "2a", 0.872, 0.422, 0.2263]], "relaxed_in": "r²SCAN", "starting_structure": "a calculated one from the Materials Project"}, "ground_state": {"method": "r²SCAN", "program": "dft", "energy_above_hull_meV_per_atom": 16, "magnetic_order": "none"}, "notes_on_the_results": {"notes": ["ε∞ is 3.94 and ε₀ is 15.3, and 1/ε∞ − 1/ε₀, as a mean over directions, is 0.183. The longitudinal polar modes that screen most lie between 8 and 149 meV. One mean stands for them only roughly.", "Electrons, at Γ: the conductivity mass is 0.47, and α uses ⟨√m⟩² = 0.47. Summed over the polar modes, α is 2.63, and with a mean phonon of 44 meV the length √(ħ/2mω) is 13.5 Å. The polaron is bound by 121 meV, and its mass is 0.79.", "Holes, at the zone-boundary point k = (0.5, 0.5, 0): the conductivity mass is 2.4, and α uses ⟨√m⟩² = 2.8. Summed over the polar modes, α is 6.43, and with a mean phonon of 44 meV the length √(ħ/2mω) is 5.6 Å. The polaron is bound by 322 meV, and its mass is 53. With the band's anisotropy, the coupling is taken to add to the polaron's mass as α = 7.56 would in a round band. By direction and band, the masses run from about 1.3 to 8.3 or more, so one mass stands for them only roughly. The polaron's binding and mass count as no value, since so strongly coupled a carrier may well trap itself and hop, which a large polaron's model doesn't describe."]}, "run_times": {"this_property": ["r²SCAN DFPT Γ-point phonons, permittivity and Born charges with their ground state (36 atoms, 24 k-points, further k-points of its own for the field's response): 1.7 min on 16 vCPUs (AMD EPYC).", "r²SCAN single point with band energies, 2 runs (36 atoms, 24 k-points, bands at 105 k-points): 45 to 46 s each on 16 vCPUs (AMD EPYC).", "Together these used 51 vCPU-minutes."]}}